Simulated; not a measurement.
{"formula": "NbCl4", "space_group": "C2/m", "property": "electronic permittivity and Born charges", "method": {"name": "HSE06 perturbation theory, with the ions held, on the structure from r²SCAN+rVV10", "program": "dft", "known_error": "In our tests of HSE06 on 19 crystals without moments, the electronic permittivity was typically 2% from the measured one, and at worst 35% too low."}, "notes": ["The indices and the reflectance, at normal incidence, hold well below the gap and above the vibrations, and the polarisability is by Clausius and Mossotti's relation. A single permittivity is a mean over directions, and the single index and the reflectance follow from the mean electronic permittivity. The principal indices are listed lowest first, and the birefringence is their spread.", "Tensors have x along a and y in the plane of a and b, and a Born tensor is that of the atom at its site's listed position, with a row for each direction of the field. An element's sites are numbered in the structure's order.", "The structure's stability wasn't tested in HSE06.", "The remaining notes are on the crystal's structure and ground state.", "The gap of a halide in r²SCAN+rVV10 is typically 25 to 35% too narrow, by our tests."], "caution": "Some of these results are doubtful; see the notes after them.", "values": {"electronic_permittivity": 4.16, "refractive_index": 2.04, "principal_refractive_indices": [1.783, 1.974, 2.323], "birefringence": 0.54, "reflectance_below_the_gap": 0.117, "electronic_polarisability_Å3_per_formula_unit": 14.9, "electronic_permittivity_tensor": [[3.45, 0, -0.35], [0, 5.39, 0], [-0.35, 0, 3.63]], "born_charges_e": [{"site": "Nb", "mean": 3.67, "tensor": [[3.04, 0, -1.14], [0, 4.15, 0], [-1.08, 0, 3.82]]}, {"site": "Cl1", "mean": -0.49, "tensor": [[-0.59, 0, -0.33], [0, -0.49, 0], [-0.34, 0, -0.4]]}, {"site": "Cl2", "mean": -1.19, "tensor": [[-0.59, 0, -0.19], [0, -2.52, 0], [-0.2, 0, -0.44]]}, {"site": "Cl3", "mean": -1.0, "tensor": [[-0.93, 0.09, 0.83], [0.26, -0.57, -0.37], [0.8, -0.12, -1.49]]}]}, "structure": {"cell": {"a": 11.724, "b": 6.801, "c": 8.185, "beta": 131.88}, "sites": [["Nb", "4g", 0, 0.2194, 0], ["Cl", "4i", 0.2175, 0, 0.1807], ["Cl", "4i", 0.3099, 0, 0.8416], ["Cl", "8j", 0.0308, 0.2448, 0.3087]], "relaxed_in": "r²SCAN+rVV10", "starting_structure": "a measured one from the Crystallography Open Database"}, "ground_state": {"method": "r²SCAN+rVV10", "program": "dft", "energy_above_hull_meV_per_atom": 0, "magnetic_order": "none"}, "notes_on_the_results": {"notes": ["Where the gap without exact exchange is narrow or closed, as it is here, HSE06's electronic permittivity can be far off."]}, "run_times": {"this_property": ["HSE06 single point (10 atoms, 32 k-points): 10 s on 16 vCPUs (AMD EPYC).", "HSE06 DFPT permittivity and Born charges with their ground state (10 atoms, 32 k-points, further k-points of its own for the field's response): 92 s on 16 vCPUs (AMD EPYC).", "Together these used 27 vCPU-minutes."]}}